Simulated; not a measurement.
{"film": "amorphous InGaZnO₄ of low density (4.75 g/cm³)", "defect": "two H in an oxygen vacancy", "method": "Plane-wave PAW DFT in VASP 6.6.1, with the potentials In_d, Ga_d_GW, Zn, O and H, at 450 eV, in a periodic amorphous cell of about 72 metal atoms, made self-consistent at the one k-point (¼, ¼, ¼). Each run begins with a rough one in PBEsol, which in a charged cell gives a BRMIX warning, as it starts from neutral atoms. Every run is a single point at a structure that r²SCAN relaxed in our DFT code, in a cell that a learned potential had quenched. A defect's structure is a minimum from a search about one site. It needn't be the lowest there, nor its charge the stable one. The cell has one defect for about 100 O, and a uniform background cancels any charge. Its O are matched to the perfect film's by the least movement, which also names any vacant site, and a distance from the defect is from the nearest of that site and its H. r²SCAN and LAK are meta-GGAs, and HSE06 is a screened hybrid. A hyperfine coupling, as ESR or ENDOR sees it, is between the cell's one unpaired electron and a nucleus, with the atoms at rest, scalar relativity and no spin–orbit coupling. It has an isotropic (Fermi contact) part and a dipolar one, and its principal values include both. The core's polarisation is included for O, and left out for the metals. The nuclear g-factors are 5.586 for ¹H, −0.758 for ¹⁷O, 1.231 for ¹¹⁵In, 1.344 for ⁶⁹Ga and 0.350 for ⁶⁷Zn, from PySCF's table. An atom's spin is that within its own sphere, so the atoms' spins add up to less than one, and H's small sphere holds only about 37% of a neutral H atom's. The spread is the share of the atoms over which the spin lies, by the participation ratio of their spins' sizes. The pattern's standard deviation is that in field of all the ESR lines together, resolved splittings included, from the couplings of all the cell's In, Ga and H, taken as those isotopes, over all directions, at a g of 2 and in a much greater field. It isn't one line's width, and where one nucleus gives most of it, ESR may see separate lines. In, Ga and Zn count as bonded to O within 2.65, 2.35 and 2.5 Å, and to H within 2.45, 2.2 and 2.25, and H to O within 1.3.", "film's_making": "A learned potential cooled each from a melt, at 10 K/ps from 1,900 to 700 K, in a swollen box that it then released, which left it less dense, with wider voids. r²SCAN relaxed the cells to zero pressure, though a cube keeps a shear stress of about 1 GPa, and aged them: it put a vacancy (neutral, and +2) or a proton at each O, or a hydride beside each metal atom, relaxed, undid that and relaxed again, and kept any form that was over 0.04 eV lower with no O–O or metal–metal bond. A wider search can still find lower ones. A sputtered or ALD film isn't made so, and its structure may differ.", "known_errors": "Such a form is almost never the stable one, and many sites have none. Of about 2,100, 99% lay over the mean of the two neighbouring charges in HSE06, and a neutral H atom by 1.7 to 3.2 eV. In eight small radicals in r²SCAN, each element's largest principal values were on average within 3% of those of PySCF with all electrons. In another, whose spin lies in a p orbital of O, r²SCAN's isotropic part there was 50% too large, and HSE06's 4%. At a Zn with spin in its d shell, the core's term that is left out can exceed the isotropic coupling. In six defects' cells in r²SCAN, four k-points moved the largest isotropic coupling by at most 3%, though in three the gap closed, so a larger cell, which wasn't tried, might not hold the electron so. LAK's and HSE06's values are at r²SCAN's structure, and would differ at their own. No second code has repeated a film.", "lab_check": "Against the largest principal values at ten nuclei, of interstitial Zn in ZnSe, H in CaF₂, muonium in MgO and the radicals ZnH, GaO and InO, HSE06's median miss was 5%, with eight within 30%, which passes our bars of 15% and three quarters. r²SCAN's was 5%, and LAK's 6%. But the only Ga and In among them, in GaO and InO, were 46 and 68% too small in HSE06, 30 and 44% in r²SCAN, and 10 and 12% in LAK. We found no measured coupling of a vacancy, or in a film.", "series": "Hyperfine couplings: pairs of H in oxygen vacancies in amorphous InGaZnO₄ of low density (4.75 g/cm³)", "cell": {"name": "cell 3, site 119", "atoms_with_no_defect": "In24 Ga24 Zn24 O96", "side_Å": 13.65, "film's_density_g/cm³": 4.75}, "charge": "+1", "hydrogen_is": "two H on metals", "metals_about_the_vacant_site_in_the_perfect_film": "InZn3", "about_this_form": ["This form is a minimum in r²SCAN, but not in HSE06. Relaxing it in HSE06 in our DFT code led to another structure, with a move of 0.9 Å and a formation energy about 0.2 eV lower. All values here, HSE06's included, are at r²SCAN's structure."], "electrons": "one fewer than O²⁻, OH⁻, H⁻ and H₂ need, as with a neutral H atom or a hole on O", "spin's_spread": {"r²SCAN": 0.026, "LAK": 0.026, "HSE06": 0.023}, "atom_with_the_most_spin_in_its_sphere": {"r²SCAN": "H 168", "LAK": "H 168", "HSE06": "H 168"}, "nuclei,_which_are_any_H_and_the_atoms_with_the_most_spin_or_contact_density": [{"nucleus": "¹H of atom 168", "neighbours_(and_how_many_O_each_metal_has)": "Zn at 1.78 Å (3 O); nearest O at 2.42 and 2.65 Å; H at 2.17 Å", "spin_in_s,_p_and_d": {"r²SCAN": "0.275 0.000 0.000", "LAK": "0.274 0.000 0.000", "HSE06": "0.291 0.000 0.000"}, "isotropic_coupling_MHz": {"HSE06": 1104}, "principal_values_MHz": {"HSE06": [1101, 1103, 1107]}}, {"nucleus": "¹H of atom 167", "neighbours_(and_how_many_O_each_metal_has)": "Zn at 1.80 Å (3 O), In at 1.95 Å (5 O), Zn at 2.07 Å (3 O); nearest O at 2.66 and 2.77 Å; H at 2.17 Å", "spin_in_s,_p_and_d": {"r²SCAN": "0.043 0.000 0.000", "LAK": "0.046 0.000 0.000", "HSE06": "0.040 0.000 0.000"}, "isotropic_coupling_MHz": {"HSE06": 155}, "principal_values_MHz": {"HSE06": [150, 152, 162]}}, {"nucleus": "¹⁷O of atom 76", "neighbours_(and_how_many_O_each_metal_has)": "Ga at 1.78 Å (4 O), Zn at 1.92 Å (4 O), Zn at 1.94 Å (3 O)", "from_the_defect_Å": 2.42, "in_the_perfect_film": "Ga at 1.77 Å (4 O), Zn at 1.90 Å (4 O), Zn at 1.90 Å (4 O)", "moved_from_there_Å": 0.12, "spin_in_s,_p_and_d": {"r²SCAN": "0.004 0.109 0.000", "LAK": "0.004 0.115 0.000", "HSE06": "0.004 0.106 0.000"}, "isotropic_coupling_MHz": {"HSE06": -27.0}, "principal_values_MHz": {"HSE06": [-6.2, -6.3, -68.7]}}, {"nucleus": "⁶⁷Zn of atom 69", "neighbours": "O at 1.93, 1.94 and 2.02 Å; H at 1.78 and 1.80 Å; nearest metal Zn at 2.83 Å", "from_the_defect_Å": 1.78, "in_the_perfect_film": "O at 1.90, 1.93, 1.96 and 2.00 Å; nearest metal Zn at 2.89 Å", "moved_from_there_Å": 0.3, "spin_in_s,_p_and_d": {"r²SCAN": "-0.012 -0.003 0.076", "LAK": "-0.013 -0.007 0.083", "HSE06": "-0.010 0.001 0.065"}, "isotropic_coupling_MHz": {"HSE06": -46.1}, "principal_values_MHz": {"HSE06": [-30.1, -48.3, -60.0]}}, {"nucleus": "¹⁷O of atom 85", "neighbours_(and_how_many_O_each_metal_has)": "Zn at 2.02 Å (3 O), Zn at 2.08 Å (3 O), In at 2.16 Å (5 O), In at 2.16 Å (5 O)", "from_the_defect_Å": 2.65, "in_the_perfect_film": "Zn at 1.96 Å (4 O), In at 2.11 Å (5 O), In at 2.13 Å (5 O), Zn at 2.32 Å (4 O)", "moved_from_there_Å": 0.08, "spin_in_s,_p_and_d": {"r²SCAN": "0.001 0.029 0.000", "LAK": "0.001 0.027 0.000", "HSE06": "0.001 0.028 0.000"}, "isotropic_coupling_MHz": {"HSE06": -2.4}, "principal_values_MHz": {"HSE06": [3.3, 3.4, -14.0]}}, {"nucleus": "¹¹⁵In of atom 8", "neighbours": "O at 2.12, 2.17, 2.21, 2.28 and 2.39 Å; H at 1.95 Å; nearest metal Ga at 3.07 Å", "from_the_defect_Å": 1.95, "in_the_perfect_film": "O at 2.06, 2.16, 2.16, 2.31, 2.34 and 2.36 Å; nearest metal Zn at 3.03 Å", "moved_from_there_Å": 0.08, "spin_in_s,_p_and_d": {"r²SCAN": "0.007 0.010 0.004", "LAK": "0.007 0.010 0.004", "HSE06": "0.007 0.009 0.004"}, "isotropic_coupling_MHz": {"HSE06": 184}, "principal_values_MHz": {"HSE06": [172, 172, 208]}}, {"nucleus": "¹¹⁵In of atom 11", "neighbours": "O at 2.07, 2.09, 2.15, 2.16 and 2.25 Å; nearest metal Ga at 2.98 Å", "from_the_defect_Å": 2.73, "in_the_perfect_film": "O at 2.08, 2.09, 2.11, 2.16 and 2.27 Å; nearest metal Ga at 2.99 Å", "moved_from_there_Å": 0.03, "spin_in_s,_p_and_d": {"r²SCAN": "-0.002 -0.001 0.001", "LAK": "-0.002 -0.002 0.001", "HSE06": "-0.002 -0.001 0.001"}, "isotropic_coupling_MHz": {"HSE06": -43.1}, "principal_values_MHz": {"HSE06": [-41.0, -43.7, -44.7]}}, {"nucleus": "⁶⁷Zn of atom 54", "neighbours": "O at 1.89, 1.92, 1.99 and 2.14 Å; nearest metal Zn at 2.73 Å", "from_the_defect_Å": 2.5, "in_the_perfect_film": "O at 1.89, 1.90, 1.97 and 2.19 Å; nearest metal Zn at 2.71 Å", "moved_from_there_Å": 0.05, "spin_in_s,_p_and_d": {"r²SCAN": "-0.002 -0.003 0.005", "LAK": "-0.002 -0.003 0.005", "HSE06": "-0.002 -0.003 0.004"}, "isotropic_coupling_MHz": {"HSE06": -9.3}, "principal_values_MHz": {"HSE06": [-8.4, -9.2, -10.2]}}], "ESR_pattern's_standard_deviation_mT": {"whole": {"r²SCAN": 28.4, "LAK": 26.9, "HSE06": 27.9}, "without_the_nucleus_that_adds_most": {"r²SCAN": 19.7, "LAK": 19.4, "HSE06": 19.8}}, "run_times": ["r²SCAN single point with spin, and hyperfine couplings, in VASP (169 atoms): 1,520 s on 16 vCPUs (Intel Xeon).", "LAK single point with spin, and hyperfine couplings, in VASP (169 atoms): 2,430 s on 16 vCPUs (Intel Xeon).", "HSE06 single point with spin, and hyperfine couplings, in VASP (169 atoms): 4,079 s on 32 vCPUs (Intel Xeon)."]}